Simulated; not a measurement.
{"reaction": "Cu(hfac)(vtms) → Cu(vtms) + hfac", "what": "Loss of hfac from (hexafluoroacetylacetonato)(vinyltrimethylsilane)copper as a radical, in the gas", "ligands": {"hfac": "hexafluoroacetylacetonato", "vtms": "vinyltrimethylsilane"}, "about": "Each species is calculated as one uncharged molecule in vacuum, in its lowest form found, whatever its form in a real solid, liquid or vapour. Molecules are chosen to fill series, and some have never been made.", "method": {"program": "The DFT code, in Gaussian basis sets, with all electrons and scalar relativity (X2C).", "structures": "Shapes, conformers and spins were searched with the learned potential OrbMol-v2. The lowest few of each spin were then relaxed in PBE0-D3(BJ), which also gave the harmonic vibrations. That used x2c-TZVPPall on C and H, and the energies' basis on other atoms.", "energies": "Single points on those structures, each with a search for lower electronic states, in x2c-TZVPPall (quadruple zeta from K on) with added diffuse functions, and with no counterpoise correction. Open shells are unrestricted, and so is a singlet where that lowers it. Each species has the spin that is lowest in ωB97M-V, which is the main method. ωB97M(2) is a double hybrid. Its second-order term can fail badly for a partly filled d shell, above all in the first row.", "CCSD(T)": "On restricted Hartree–Fock orbitals, in x2c-TZVPPall, plus MP2's change on going to x2c-QZVPPall with added diffuse functions. Hf to Hg instead have cc-pwCVTZ-PP and cc-pwCVQZ-PP, with core potentials. The valence is correlated, with any shells just under it, and the rest is frozen. It isn't extrapolated to a complete basis.", "thermal_terms": "An ideal gas at 1 bar, of rigid rotors with PBE0-D3(BJ)'s unscaled harmonic vibrations. The entropy of modes under about 100 cm⁻¹ is damped by Grimme's formula. Only one conformer counts, so entropies and free energies of floppy molecules are rough. All the methods share these terms, and the spin–orbit shift.", "charges_and_bond_orders": "Intrinsic charges and spin populations come from the DFT code's own form of intrinsic atomic orbitals, and bond orders are Wiberg–Mayer indices in similar orbitals.", "spin_orbit_coupling": "Only degenerate radicals' first-order lowering is counted, from their PBE0 orbitals, or for a free atom from the DFT code's built-in PBE atom."}, "check_against_measurements": "This reaction counts as unchecked, as the check had too few cases like it. On 30 measured transition metals' bond enthalpies (nearly all to F, Cl or methyl, and none of them to Zr or Hf), ωB97M-V is off by a mean of 18 kJ/mol (4.8%), and passes the marks that were set beforehand.", "check_of_the_search": "Of 139 random reactions that were searched again, with 2.5 times the effort and other random starts, 0 of 263 species and 2 of 32 saddles came out over 4 kJ/mol lower. The largest fall in a barrier was 41 kJ/mol (13%). The reaction enthalpies moved by a mean of 0.1 kJ/mol (0.04%). That leaves out 1 whose repeat hadn't ended.", "products_less_reactants": {"enthalpy_at_298_K_kJ_per_mol": {"ωB97M-V": 499.1, "PBE0-D3(BJ)": 487.8, "r²SCAN-D4": 508.2, "ωB97M(2)": 519.8, "CCSD(T)": 522.6}, "agreement": "The 5 values agree on its sign. They span 35 kJ/mol, or 7% of ωB97M-V's.", "its_parts_kJ_per_mol": {"ωB97M-V electronic energy": 511.6, "spin–orbit shift": 0.0, "PBE0-D3(BJ) zero-point energy": -14.6, "heating to 298 K": 2.1}, "PBE0-D3(BJ)_entropy_at_298_K_J_per_mol_K": 231, "ωB97M-V_Gibbs_energy_at_1_bar_kJ_per_mol": {"298 K": 430, "500 K": 382, "700 K": 334}, "D3(BJ)_dispersion's_part_of_PBE0's_value_kJ_per_mol": 15.7}, "the_broken_bond_in_PBE0-D3(BJ)": {"ligand": "hfac", "binds": "by 2 of its 2 possible donor atoms", "distances_Å": {"Cu–O": [1.941, 1.942]}, "sum_of_those_bonds'_orders": 0.42, "ligand's_intrinsic_charge_e": -0.75, "ligand's_Bader_charge_e": -0.76, "electronic_energy_to_part_the_unrelaxed_fragments_kJ_per_mol": 544, "their_relaxation_afterwards_kJ_per_mol": {"the rest": -14, "the ligand": -31}}, "ceilings_on_the_rate": {"method": "A rough ceiling, as no path was searched: the equilibrium constant, times the rate at which the two products would rejoin if every collision of hard spheres 5 Å across did so, and at most kT/h. A barrier to rejoining, a change of spin or the need to line up makes the real rate lower, perhaps by powers of ten. It's the forward rate alone, in the high-pressure limit, so a small molecule at a reactor's pressure can be far slower, and a surface far faster. The rates aren't checked against measurements, and an error of 10 kJ/mol changes one 8-fold at 300 °C. The methods share their entropies, whose error can be tenfold too, and isn't in the spread.", "200 °C": {"log10_of_the_rate_per_s": {"ωB97M-V": -33.2, "PBE0-D3(BJ)": -32.0, "r²SCAN-D4": -34.2, "ωB97M(2)": -35.5, "CCSD(T)": -35.8}, "spread_across_methods_in_powers_of_ten": 3.8, "in_ωB97M-V": {"set_by": "the products' parting", "ΔH_kJ_per_mol": 498, "log10_of_the_prefactor_of_exp(−ΔH/RT)_per_s": 21.7}}, "300 °C": {"log10_of_the_rate_per_s": {"ωB97M-V": -23.6, "PBE0-D3(BJ)": -22.6, "r²SCAN-D4": -24.4, "ωB97M(2)": -25.5, "CCSD(T)": -25.8}, "spread_across_methods_in_powers_of_ten": 3.2, "in_ωB97M-V": {"set_by": "the products' parting", "ΔH_kJ_per_mol": 497, "log10_of_the_prefactor_of_exp(−ΔH/RT)_per_s": 21.7}}, "400 °C": {"log10_of_the_rate_per_s": {"ωB97M-V": -16.9, "PBE0-D3(BJ)": -16.0, "r²SCAN-D4": -17.6, "ωB97M(2)": -18.5, "CCSD(T)": -18.7}, "spread_across_methods_in_powers_of_ten": 2.7, "in_ωB97M-V": {"set_by": "the products' parting", "ΔH_kJ_per_mol": 496, "log10_of_the_prefactor_of_exp(−ΔH/RT)_per_s": 21.6}}}, "species": [{"species": "Cu(hfac)(vtms)", "name": "(hexafluoroacetylacetonato)(vinyltrimethylsilane)copper", "formula": "C10H13CuF6O2Si", "spin": "singlet", "starts_relaxed": {"by the learned potential": 48, "by DFT, until clearly higher": 3}, "in_PBE0-D3(BJ)": {"bonds_to_the_centre": [{"ligand": "hfac", "count": 1, "binds": "by 2 of its 2 possible donor atoms", "distances_Å": {"Cu–O": [1.941, 1.942]}, "sum_of_those_bonds'_orders": 0.42, "ligand's_intrinsic_charge_e": -0.75}, {"ligand": "vtms", "count": 1, "binds": "by 2 of its 2 possible donor atoms", "distances_Å": {"Cu–C": [1.976, 1.983]}, "sum_of_those_bonds'_orders": 0.77, "ligand's_intrinsic_charge_e": -0.16}], "angles_degrees": {"O–Cu–O": [95], "O–Cu–vtms": [132, 133]}, "centre's_charge_e": {"intrinsic": 0.91, "Bader": 0.77}, "dipole_moment_D": 3.47, "highest_filled_level_eV": -7.38, "orbital_gap_eV": 4.94, "zero_point_energy_kJ_per_mol": 584.6, "entropy_at_298_K_J_per_mol_K": 683, "strongest_harmonic_infrared_bands_[cm⁻¹,km/mol]": [[1194, 481], [1236, 514], [1281, 469], [1548, 248], [1704, 466]], "atoms_Å": "Cu 0.000 0.000 0.000; F -3.496 2.196 2.062; C -3.398 2.375 0.744; F -3.706 3.646 0.481; F -4.311 1.604 0.154; C -1.988 1.988 0.263; O -1.698 0.796 0.500; C -1.212 2.963 -0.362; C 0.075 2.701 -0.823; C 0.856 3.840 -1.501; F 1.967 4.107 -0.811; F 1.216 3.476 -2.733; F 0.154 4.969 -1.597; O 0.722 1.632 -0.766; H -1.621 3.950 -0.492; C 0.064 -1.924 0.444; C 1.251 -1.530 -0.154; Si 1.674 -1.745 -1.978; C 2.953 -0.466 -2.437; C 2.355 -3.474 -2.213; C 0.116 -1.529 -2.995; H -0.734 -2.382 -0.133; H -0.020 -2.045 1.521; H 2.081 -1.306 0.518; H 2.571 0.542 -2.269; H 3.232 -0.557 -3.489; H 3.861 -0.588 -1.842; H 1.614 -4.229 -1.940; H 3.242 -3.636 -1.595; H 2.639 -3.640 -3.255; H -0.263 -0.506 -2.929; H 0.323 -1.735 -4.048; H -0.678 -2.208 -2.679"}}, {"species": "Cu(vtms)", "name": "(vinyltrimethylsilane)copper", "formula": "C5H12CuSi", "spin": "doublet", "⟨S²⟩_in_ωB97M-V": 0.757, "starts_relaxed": {"by the learned potential": 48, "by DFT, until clearly higher": 2}, "in_PBE0-D3(BJ)": {"bonds_to_the_centre": [{"ligand": "vtms", "count": 1, "binds": "by 2 of its 2 possible donor atoms", "distances_Å": {"Cu–C": [2.033, 2.37]}, "sum_of_those_bonds'_orders": 0.6, "ligand's_intrinsic_charge_e": -0.12}], "centre's_charge_e": {"intrinsic": 0.12, "Bader": 0.03}, "centre's_intrinsic_spin_population": 0.78, "dipole_moment_D": 2.45, "highest_filled_level_eV": -4.14, "orbital_gap_eV": 2.55, "zero_point_energy_kJ_per_mol": 402.9, "entropy_at_298_K_J_per_mol_K": 453, "strongest_harmonic_infrared_bands_[cm⁻¹,km/mol]": [[855, 102], [862, 257], [931, 68], [1269, 129], [1372, 154]], "atoms_Å": "Cu 0.000 0.000 0.000; C 1.301 -1.548 0.213; C 1.938 -0.758 1.135; Si 3.286 0.483 0.754; C 4.826 0.014 1.712; C 3.622 0.472 -1.086; C 2.697 2.176 1.300; H 1.658 -1.606 -0.813; H 0.629 -2.348 0.515; H 1.621 -0.868 2.171; H 5.195 -0.968 1.408; H 4.626 -0.020 2.785; H 5.622 0.743 1.544; H 3.964 -0.508 -1.427; H 4.399 1.199 -1.334; H 2.727 0.737 -1.653; H 1.787 2.466 0.768; H 2.479 2.190 2.370; H 3.457 2.936 1.102"}}, {"species": "hfac", "name": "the neutral radical of the hexafluoroacetylacetonato ligand", "formula": "C5HF6O2", "smiles": "[O]C(=CC(=O)C(F)(F)F)C(F)(F)F", "spin": "doublet", "⟨S²⟩_in_ωB97M-V": 0.775}], "run_times": ["search over shapes, conformers and spins, with the learned potential OrbMol-v2, 3 runs (14 to 33 atoms): 67 to 285 s each on 4 vCPUs (AMD EPYC).", "PBE0-D3(BJ) relaxations and vibrations, in the DFT code (33 atoms): 640 s on 16 vCPUs (AMD EPYC).", "single points in four functionals, with PBE0's charges and bond orders, in the DFT code (33 atoms): 204 s on 16 vCPUs (AMD EPYC).", "PBE0-D3(BJ) relaxations and vibrations, in the DFT code, 2 runs (14 to 19 atoms): 222 to 228 s each on 8 vCPUs (AMD EPYC).", "single points in four functionals, with PBE0's charges and bond orders, in the DFT code, 2 runs (14 to 19 atoms): 73 to 160 s each on 8 vCPUs (AMD EPYC).", "CCSD(T) in a triple-zeta basis, and MP2 in a quadruple-zeta one, in the DFT code (33 atoms): 188 s on one H200.", "CCSD(T) in a triple-zeta basis, and MP2 in a quadruple-zeta one, in the DFT code, in which at least one calculation stopped for want of memory (19 atoms): 359 s on 16 vCPUs (AMD EPYC).", "CCSD(T) in a triple-zeta basis, and MP2 in a quadruple-zeta one, in the DFT code (19 atoms): 2,138 s on 32 vCPUs (AMD EPYC).", "CCSD(T) in a triple-zeta basis, and MP2 in a quadruple-zeta one, in the DFT code (14 atoms): 47 s on one H100.", "PBE0-D3(BJ) single points of the two unrelaxed fragments, in the DFT code (19 atoms): 12 s on 16 vCPUs (AMD EPYC)."]}